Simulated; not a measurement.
{"formula": "HfZrGa2", "space_group": "I4_1md", "property": "Bader charges", "method": {"name": "r²SCAN, with Bader's analysis of the density", "program": "our DFT code", "known_error": "In our tests on over 100 crystals, our DFT code's and VASP's mean charges of an element differed by 0.01 e in the median, and by about 0.3 e at most, in perchlorates, where our DFT code's match a calculation with all the electrons."}, "notes": ["A Bader charge is not an oxidation state: in a salt it's usually smaller, and in an alloy it also counts how the atoms share the space.", "Our own script averages the atoms' charges, and gives any maximum of the density on a bond between two like atoms of a non-metal or metalloid to those atoms.", "Electrons between the atoms, as in an electride, count as an atom's unless the density has a maximum there.", "The values leave out spin–orbit coupling."], "structure": {"cell": {"a": 3.847, "c": 20.332}, "sites": [["Hf", "4a", 0, 0, 0], ["Zr", "4a", 0, 0, 0.3948], ["Ga", "4a", 0, 0, 0.5325], ["Ga", "4a", 0, 0, 0.8622]], "relaxed_in": "r²SCAN", "starting_structure": "a calculated one from the Open Quantum Materials Database"}, "values": {"mean_charges_e": {"Hf": 1.33, "Zr": 1.37, "Ga": -1.35}, "mean_basin_volumes_Å3": {"Hf": 16.7, "Zr": 16.0, "Ga": 21.3}}, "ground_state": {"method": "r²SCAN", "program": "our DFT code", "energy_above_hull_meV_per_atom": 0, "magnetic_order": "none"}, "run_times": {"this_property": ["Our DFT code, r²SCAN single point with Bader charges (8 atoms, 675 k-points): 29 s on 4 vCPUs (AMD EPYC)."]}}